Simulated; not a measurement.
{"fragment": "CH3CH2CHC", "formula": "C4H6", "face": "Rh(211)", "about": "Part of a network of reactions for the thermal atomic layer deposition of Rh on itself. The slab was cut from the crystal at rev-vdW-DF2's lattice (a = 3.811 Å), and is 8.4 Å thick, with its lowest 50% of atoms held. It has (111) terraces three atoms wide, between (100) steps. In rev-vdW-DF2's tests of this slab with Cl, CO and an adatom, a finer k-mesh than the energies' moved an energy of adsorption by up to 0.02 eV (1.3%), a wider cell (where the site was the same) by 0.006 eV (0.4%), and more held layers by 0.03 eV (1.7%), where the percentages are of those energies' mean size. The clean slab has no moment in rev-vdW-DF2, but r²SCAN+rVV10 has a magnetic state that is 2 meV an atom lower, which isn't used.", "method": "Plane-wave PAW DFT. rev-vdW-DF2 made the structures and vibrations, from starts that learned potentials proposed, and r²SCAN+rVV10, optB88-vdW and RPBE are single points on those structures. optB88-vdW is close kin to rev-vdW-DF2, so their agreement shows little, and RPBE has no dispersion, so it binds large fragments too weakly. A star marks what is adsorbed. Each fragment is alone in its cell on a clean face, where a film that grows is crowded and rough. Energies are electronic, with no zero-point energy unless they say so. The slab is Rh72, with its lowest 36 atoms held, in a cell of 1.07 nm² by 25 Å, with a dipole correction. Its k-mesh is 2×2 shifted for structures and 3×3 for energies, which are extrapolated from a Gaussian smearing of 0.2 eV. Each energy had a search for lower electronic states. rev-vdW-DF2's also tested for a magnet, and the other methods have spin only where it found one. Free molecules and solids were relaxed in rev-vdW-DF2 too, in cells and meshes of their own, and each method has one cutoff for them and the slab. Atoms count as bonded within 1.22 times the sum of their covalent radii plus 0.1 Å, and hollows of different stacking aren't told apart. Wavenumbers are with the slab held still, so by the reduced mass the stretch of a bond to one of its atoms is too low, by up to about half where that atom is much the lighter.", "search": "The learned potential PET-MAD relaxed 112 starts, which were made by docking it at random sites. It then tried 64 changes to the lowest. Another learned potential relaxed 144 more starts. DFT relaxed 5 of the proposed structures.", "known_errors": ["Against 9 binding energies of H, O and small molecules on Ru, Rh and Ir, derived from measurements, the mean absolute error was 0.33 eV (29% of the mean size) in rev-vdW-DF2, 0.49 (43%) in r²SCAN+rVV10, 0.33 (29%) in optB88-vdW and 0.29 (25%) in RPBE. In rev-vdW-DF2, all of them were too strong. RPBE's error is mostly that of NH₃ and two alkanes, which it binds too weakly or not at all. In rev-vdW-DF2, 7 differences between them of over 0.2 eV (0.61 on average) were 25% off, and 100% had the right sign. So rev-vdW-DF2 missed our pass mark (0.2 eV and 25%, with differences under 50% off and 85% right in sign). Trends between faces are barely tested. No measured case had a halogen, a precursor or a large ligand, or was on Mo or a compound.", "A random 75 early fragments were searched again, about three times as hard and from another seed. In rev-vdW-DF2 that found a state over 0.1 eV lower (3% of a mean formation energy) in 6 of them, by at most 0.8 eV. The larger ones among them had had about 50 to 65 starts on PET-MAD, where later ones have 112."], "formation_energy_eV": {"reaction": "4 CH4(g) → CH3CH2CHC* + 5 H2(g)", "rev-vdW-DF2": 2.44, "r²SCAN+rVV10": 2.62, "optB88-vdW": 2.5, "RPBE": 3.89, "range": "1.45 eV, 51% of their mean size (0.18 eV without RPBE)", "signs": "agree"}, "in_rev-vdW-DF2": {"bonded": "C to 3 Rh; C to 1 Rh", "bonds_to_the_slab_Å": {"C1–Rh(s)": [2.0, 2.01, 2.01], "C2–Rh(s)": [2.19]}, "own_bonds_Å": {"C1–C2": 1.45, "C2–C4": 1.52, "C4–C7": 1.53}, "bader_charge_e": -0.34, "bader_charges_e": {"C1": -0.33, "C2": -0.11, "C4": 0.06, "C7": 0.03}, "work_function_eV": {"clean": 5.15, "with_it": 4.77}, "d_band_centre_of_the_bonded_atoms_when_clean_eV": -1.8, "largest_move_of_a_slab_atom_Å": 0.14, "wavenumbers_cm-1": "37 74 107 199 223 275 352 439 451 555 768 793 879 974 1033 1041 1121 1209 1272 1283 1350 1414 1436 1443 2706 2911 2928 2953 2998 3010", "poses_and_their_eV_above_it_on_the_structures_mesh": [["C to 3 Rh; C to 1 Rh", 0.0], ["C to 4 Rh; C to 1 Rh", 0.01], ["C to 3 Rh; C to 1 Rh", 0.02]], "structure_Å": "C1 0.00 0.00 0.09; C2 -0.27 -0.86 1.22; H3 -1.24 -0.64 1.73; C4 0.84 -1.10 2.24; H5 1.78 -1.32 1.70; H6 0.59 -1.98 2.85; C7 1.04 0.12 3.15; H8 1.83 -0.07 3.89; H9 1.32 1.00 2.55; H10 0.11 0.37 3.69; Rh(s) 0.86 -1.04 -1.41; Rh(s) -1.28 0.68 -1.29; Rh(s) 1.16 1.50 -0.58; Rh(s) -0.60 -2.69 0.06"}, "run_times": ["a search for a fragment's poses with the learned potential PET-MAD (82 atoms): 532 s on 16 vCPUs (AMD EPYC).", "relaxations with a learned potential, and not DFT (82 atoms): 33 s on one shared H100.", "rev-vdW-DF2 relaxation of a slab, 6 runs (72 to 82 atoms): 34 to 244 s each on 16 vCPUs (AMD EPYC, Intel Xeon).", "rev-vdW-DF2 single point on a slab, with a search for lower electronic states, 4 runs (72 to 82 atoms): 25 to 1,095 s each on 16 vCPUs (AMD EPYC, Intel Xeon).", "r²SCAN+rVV10 single point on a slab, with a search for lower electronic states, 2 runs (72 to 82 atoms): 122 to 221 s each on 16 vCPUs (AMD EPYC).", "optB88-vdW single point on a slab, with a search for lower electronic states, 2 runs (72 to 82 atoms): 38 to 60 s each on 16 vCPUs (AMD EPYC).", "RPBE single point on a slab, with a search for lower electronic states, 2 runs (72 to 82 atoms): 29 to 51 s each on 16 vCPUs (AMD EPYC).", "rev-vdW-DF2 force constants of an adsorbate by finite differences in the DFT code, 2 runs (82 atoms): 748 to 2,916 s each on 16 vCPUs (Intel Xeon)."]}